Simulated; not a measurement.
{"formula": "Mg2Mn3O8", "space_group": "P6_3mc", "property": "band gap", "method": {"name": "HSE06, without phonons or spin–orbit coupling", "program": "dft", "known_error": "In our tests on 44 magnetic insulators of 3d metals, HSE06 missed the measured gap, mostly an edge of absorption, by 0.7 eV on average, and was usually too wide."}, "notes": ["The least direct gap is taken within one spin.", "Excitations within a partly filled d shell can absorb light far below this gap.", "The remaining notes are on the crystal's structure and ground state.", "r²SCAN+U can choose the wrong magnetic order, or give one to a crystal that really has none."], "values": {"band_gap_eV": 3.12, "gap_type": "indirect", "valence_top_at": "Γ", "conduction_bottom_at": "M", "least_direct_gap_eV": 3.3, "least_direct_gap_at": "M", "sizes_of_the_largest_moments_within_atomic_spheres_μB": {"Mn": 2.62}}, "structure": {"cell": {"a": 5.751, "c": 9.254}, "sites": [["Mg", "2b", "1/3", "2/3", 0], ["Mg", "2b", "1/3", "2/3", 0.3952], ["Mn", "6c", 0.1638, 0.8362, 0.675], ["O", "2a", 0, 0, 0.0694], ["O", "2b", "1/3", "2/3", 0.7836], ["O", "6c", 0.159, 0.841, 0.277], ["O", "6c", 0.4816, 0.5184, 0.5573]], "relaxed_in": "r²SCAN+U (U = 1.7 eV on Mn)", "starting_structure": "a calculated one from the Materials Project"}, "ground_state": {"method": "r²SCAN+U", "program": "dft", "energy_above_hull_meV_per_atom": 21, "band_gap_eV": 1.81, "magnetic_order": "ferromagnetic"}, "notes_on_the_results": {"notes": ["Both edges belong to the majority spin.", "The remaining notes are on the crystal's structure and ground state.", "The crystal lies 21 meV per atom above another structure of this formula, one built by analogy with a form of Ca₂Pt₃O₈, in space group R-3m."]}, "run_times": {"this_property": ["HSE06 single point with band energies (26 atoms, 48 k-points, bands at 4 k-points, spin-polarised): 85 s on 16 vCPUs (AMD EPYC)."]}}